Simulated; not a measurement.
{"formula": "AgPH2S4", "space_group": "P1", "property": "relaxed structure and formation energy", "method": {"name": "r²SCAN", "program": "dft", "known_error": "On compounds other than oxides and halides in our tests, it missed measured formation enthalpies by 0.06 eV per atom and volumes by 1.6% on average. Its competing phases and elements may have used any of our builds. Put on one zero, their energies agreed within 0.13 meV per atom in nine of ten, but about one magnetic run in fifty ended in another state."}, "notes": ["The hull is built from a list of measured and predicted phases of these elements, in the same method. Most of those were relaxed by a learned potential and then loosely by DFT, which in a few left the potential's cell as it was.", "In our tests the cohesive energies of 22 transition metals missed by 0.4 eV per atom on average, and a compound carries its elements' errors in proportion.", "The formation energy leaves out zero-point energy, which matters with so much hydrogen.", "A label such as H1 counts that element's sites, in the structure's order.", "Our list of phases has no other structure of this formula, so none was compared.", "r²SCAN puts Cu's and Ag's filled d levels too high, so such a compound's gap is typically 0.6 to 1.1 eV too narrow, and can close."], "caution": "Some of these results are doubtful; see the notes after them.", "structure": {"cell": {"a": 6.367, "b": 5.809, "c": 5.716, "alpha": 91.73, "beta": 64.24, "gamma": 63.61}, "sites": [["Ag", "1a", 0, 0, 0], ["P", "1a", 0.5109, 0.2347, 0.7853], ["H", "1a", 0.1405, 0.4556, 0.6301], ["H", "1a", 0.5981, 0.8411, 0.434], ["S", "1a", 0.3064, 0.5388, 0.6352], ["S", "1a", 0.2681, 0.17, 0.0988], ["S", "1a", 0.7855, 0.8835, 0.4465], ["S", "1a", 0.7437, 0.3512, 0.8295]], "relaxed_in": "r²SCAN", "before_relaxation": {"source": "a calculated one from the Alexandria database", "space_group": "P1", "cell": {"a": 6.236, "b": 6.263, "c": 6.289, "alpha": 89.28, "beta": 61.85, "gamma": 62.95}, "sites": [["Ag", "1a", 0, 0, 0], ["P", "1a", 0.5746, 0.1512, 0.7126], ["H", "1a", 0.1225, 0.4562, 0.6976], ["H", "1a", 0.5152, 0.9274, 0.3972], ["S", "1a", 0.339, 0.4916, 0.6494], ["S", "1a", 0.3484, 0.0826, 0.0244], ["S", "1a", 0.7613, 0.8657, 0.3835], ["S", "1a", 0.9065, 0.1655, 0.6714]]}}, "values": {"formation_energy_eV_per_atom": -0.206, "energy_above_hull_meV_per_atom": 17, "cohesive_energy_eV_per_atom": 3.05, "band_gap_eV": 2.74, "gap_is_direct": false, "least_direct_gap_eV": 2.77, "density_g_per_cm3": 2.73, "volume_Å3_per_atom": 20.49, "magnetic_order": "none", "dimensions_of_bonding": 3, "is_polar": true, "nearest_neighbours_Å": {"H–S": 1.35, "P–S": 1.97, "Ag–S": 2.51}, "neighbours": {"Ag": "4 S at 2.51 to 2.61 Å [AgS₄ tetrahedron, angles 100 to 126°]", "P": "4 S at 1.97 to 2.15 Å", "H1": "1 S at 1.35 Å, facing 1 S at 2.64 Å (S–H···S 157°)", "H2": "1 S at 1.35 Å, facing 1 S at 3.00 Å (S–H···S 141°, beyond van der Waals contact)", "S1 and S3": "1 H at 1.35 Å, 1 P at 2.14 to 2.15 Å and 1 Ag at 2.59 to 2.61 Å (P–S–Ag 110 to 111°)", "S2 and S4": "1 P at 1.97 to 1.98 Å and 1 Ag at 2.51 to 2.55 Å (P–S–Ag 104 to 114°)"}, "lowest_mixture_of_other_formulas": [{"formula": "PH3S4", "space_group": "P2_1/c", "share_of_atoms": 0.667, "formation_energy_eV_per_atom": -0.201, "structure_is_by_analogy": true}, {"formula": "Ag3PS4", "space_group": "Pmn2_1", "share_of_atoms": 0.333, "formation_energy_eV_per_atom": -0.266, "structure_is_from": "the Materials Project"}], "energy_above_that_mixture_meV_per_atom": 17}, "notes_on_the_results": {"notes": ["DFT reaches this structure both by itself and after a learned potential has taken the relaxation's first steps. No distortion of lower symmetry was looked for, except any that an order of spins or orbitals brings, so the crystal may be unstable against one.", "The crystal's relaxation moved far from the starting structure.", "Through its 4 S, Ag shares corners with 4 P. Through its 4 S, P shares corners with 4 Ag.", "The formation energy is relative to fcc Ag, black P (measured enthalpies usually start from red P or else from white P, which lies higher), H₂ molecules and orthorhombic S₈.", "No moments survive from a start with parallel spins.", "The band gap is indirect, from the zone-boundary point k = (0.5, 0.5, 0.5) to the zone-boundary point k = (0, 0.5, −0.5). The least direct gap lies at the zone-boundary point k = (0, 0.5, −0.5). Here k is in the reciprocal axes of the conventional cell."]}, "run_times": {"relaxation_and_ground_state": ["The learned potential PET-MAD, first guess at the structure, which DFT may not use (8 atoms): 15 s on 4 vCPUs (AMD EPYC).", "r²SCAN single point, 2 runs (8 atoms, spin-polarised): 16 s (48 k-points) and 19 s (4×4×4 k-mesh) on 4 vCPUs (Intel Xeon).", "r²SCAN single point (8 atoms, 294 k-points): 13 s on 16 vCPUs (Intel Xeon).", "r²SCAN relaxation, 3 runs (8 atoms, 4×4×4 k-mesh): from 5 s (2 steps) to 27 s (16 steps) on 16 vCPUs, summing to 39 s.", "r²SCAN relaxation (8 atoms, 36 k-points, 9 steps): 22 s on 4 vCPUs (Intel Xeon).", "r²SCAN single point with band energies (8 atoms, 4×4×4 k-mesh, bands at 230 k-points): 16 s on 16 vCPUs (Intel Xeon).", "r²SCAN single point with band energies (8 atoms, 4×4×4 k-mesh, bands at 60 k-points): 17 s on 4 vCPUs (Intel Xeon).", "Together these used 24 vCPU-minutes."]}}